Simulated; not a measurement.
{"material": "amorphous LaAlO₃", "defect": "Ti in place of La", "method": "These results are calculated by density functional theory, in the hybrid HSE06 unless a key names another functional. The film is modelled by 6 periodic cells, with no surface, which were chosen from 8 for a low energy and a wide gap. First the learned potential PET-MAD-S 1.6 quenched them from the melt at about 60 K/ps, with springs to keep hot anions from pairing. r²SCAN then aged each by keeping whichever of over 100 local disturbances lowered it, and r²SCAN+rVV10 relaxed it to zero stress. Plain r²SCAN then relaxed its atoms once more. Each site is a random La atom of a cell. The film only relaxes about the defect, and isn't melted or annealed with it, so an impurity that was there during growth may be bonded otherwise. Our plane-wave PAW DFT code relaxed each charge at fixed volume and spin, first in r²SCAN (500 eV) from distorted starts and from the neighbouring charges' structures, and then in HSE06 (450 eV) from the best of those, at the k-point (¼, ¼, ¼), with Γ too for the band edges. Spin–orbit coupling and zero-point motion are left out. Charged cells have Kumagai and Oba's correction, and vertical levels that of Gake et al., both in our own code, with the film's dielectric constants from perturbation theory in r²SCAN, at Γ in one to three of its cells.", "known_error": "In our tests, mostly on vacancies, H and main-group guests in oxides and nitrides, a site's thermodynamic level in HSE06 moved by 0.05 eV in VASP at the same structures (root mean square), by 0.2 in a cell four times as large, and by 0.2 with 60% more starts, which moved a mean of six sites by 0.1. Most hardly moved, and a few by 1 eV or more. Those starts moved HSE06's vertical levels by 0.4 eV, and formation energies in both HSE06 and r²SCAN by 0.2, apart from two sites in Si₃N₄. Where we compared them, HSE06's gaps of such cells lay from about 1.5 eV under measured ones (SiO₂ and AlN) to about 1 over (Nb₂O₅), so whether a level near an edge is in a real film's gap isn't settled.", "check_against_measurements": "In HSE06, eleven vertical levels in amorphous oxides were 0.9 eV from measured absorption, photoemission and detrapping energies (root mean square), which misses our bar of 0.6, though an absorption also has the attraction that these leave out. The error in a change was 1.2 eV, against 2.1 for predicting none. HSE06's thermodynamic levels in two silicate glasses failed against redox potentials in melts: under 80% of pairs were in order, and changes were worse than predicting none. A melt compensates each charge and these cells don't, and the errors follow the defect's charge, by about 1 eV for each unit.", "definitions": "A level is the Fermi level at which two relaxed charges are equal in energy, whatever barrier lies between them. A vertical level keeps the atoms of its first charge, and has no attraction between electron and hole. Each method's edges are its own highest filled and lowest empty levels of the same cell with nothing added. They can be tail states, and they and the film's own traps can lie on the miscoordinated atoms that a fast quench leaves. U is the level at which a charge gains an electron less that at which it loses one. It is given only at sites where every carrier is on or beside the defect, and the spin on the Ti changes in both steps with no bond between anions made or broken, so its mean needn't be the difference of the mean levels. A carrier counts as spread if under about half of it lies in a sphere of 15 atoms' volume. So small a cell can't hold a shallow, hydrogen-like state. A state with no unpaired electron is spin-restricted. Each method has its own state of each charge, which is the lowest that it found, except that one with a spread carrier has to be 0.7 eV lower to count, and one with a carrier trapped elsewhere 0.5 eV. Charges that weren't tried can be lower, as the film itself can trap further carriers. A bond is any contact within 0.45 Å of the covalent radii's sum that no third atom bridges at over 80°. Formation energies have the Fermi level at the method's own valence edge, and exchange atoms with ω-Ti and double hcp La. They leave out what the glass itself gained, where undoing the defect shows a gain. If the Ti held all the change, its formal valence would be the charge plus 3. An atom's spin or share is that in its Voronoi cell.", "charges_tried": ["+1", "0", "−1"], "site": "6 of 6", "place_angstrom": [6.19, -0.03, 6.46], "bonds_of_the_La_that_was_there_in_r2scan": "O at 2.33, O at 2.37, O at 2.38, O at 2.39, O at 2.40, O at 2.67 Å", "the_host_cells_atoms_by_number_of_bonds_in_r2scan": {"Al": {"4": 16, "5": 5}, "La": {"6": 9, "7": 7, "8": 5}, "O": {"3": 21, "4": 41, "5": 1}}, "structure_before_relaxing_made_from_the_r2scan_host": {"lattice_angstrom": [[11.279, -0.109, -0.594], [-0.114, 11.239, 0.121], [-0.589, 0.108, 11.997]], "positions_angstrom": {"Al1": [9.94, 8.57, 10.46], "Al2": [1.31, 3.86, 5.98], "Al3": [10.45, 3.43, 3.3], "Al4": [5.85, 9.24, 1.19], "Al5": [0.14, 8.69, 5.21], "Al6": [9.59, 3.07, 6.33], "Al7": [3.1, 6.09, 8.29], "Al8": [7.46, 5.96, 12.18], "Al9": [9.51, 1.26, 1.74], "Al10": [6.97, 2.63, 9.95], "Al11": [7.73, 1.95, 4.01], "Al12": [1.02, 6.56, 10.64], "Al13": [4.09, 8.03, -1.28], "Al14": [3.2, 5.83, 5.51], "Al15": [5.57, 4.39, 4.13], "Al16": [6.9, 6.48, 2.33], "Al17": [8.65, 10.23, 0.07], "Al18": [3.39, 0.26, 1.31], "Al19": [0.38, 6.06, 7.49], "Al20": [2.9, 1.43, 7.67], "Al21": [5.07, 5.32, 10.15], "La22": [3.29, 6.24, 1.86], "La23": [3.0, 9.24, 7.44], "La24": [2.47, 3.36, 10.62], "La25": [6.49, 8.39, 9.4], "La26": [5.67, 3.47, 7.23], "La27": [9.36, 8.52, 7.25], "La28": [5.06, 0.09, 10.19], "La29": [9.08, 5.77, 5.07], "La30": [-0.38, 6.76, 2.0], "La31": [3.41, 9.26, 3.7], "La32": [8.96, 0.56, 8.91], "La33": [5.91, 2.95, 1.12], "La34": [8.55, 9.72, 3.63], "La35": [10.47, 3.39, 11.4], "La36": [0.28, 0.66, 5.88], "La37": [0.44, 10.24, 2.09], "La38": [1.14, 11.13, 10.22], "La39": [2.35, 2.95, 2.93], "La40": [5.87, 7.34, 5.69], "La41": [8.49, 5.42, 9.06], "O42": [10.05, 6.24, 7.57], "O43": [7.8, 10.11, 7.71], "O44": [4.28, 4.52, 11.52], "O45": [10.02, 9.05, 0.05], "O46": [1.57, 4.68, 1.62], "O47": [5.45, 8.87, -0.49], "O48": [0.56, 2.77, 4.67], "O49": [4.42, 1.54, 6.82], "O50": [6.34, 4.17, 9.41], "O51": [10.55, 2.68, 1.72], "O52": [10.29, 0.15, 2.89], "O53": [5.69, 7.78, 2.22], "O54": [6.78, 5.72, 3.92], "O55": [6.08, 1.93, 11.24], "O56": [4.24, 6.98, 9.54], "O57": [7.68, 0.33, 4.65], "O58": [6.68, 1.51, 8.58], "O59": [2.32, 4.55, 4.65], "O60": [10.34, 9.75, 5.46], "O61": [2.46, 0.36, 2.83], "O62": [4.8, 9.48, 5.58], "O63": [2.11, 10.65, 0.44], "O64": [2.74, 9.44, 9.84], "O65": [7.03, 6.85, 7.61], "O66": [8.15, 7.94, 5.11], "O67": [3.2, 1.43, 9.42], "O68": [1.76, 11.21, 7.68], "O69": [3.74, 1.91, 0.81], "O70": [6.9, 5.05, 1.28], "O71": [7.93, 1.84, 2.27], "O72": [5.0, 10.03, 8.38], "O73": [-0.17, 7.5, 11.46], "O74": [1.76, 8.05, 2.31], "O75": [3.71, 7.02, 6.89], "O76": [9.73, 0.44, 0.22], "O77": [6.35, 2.88, 4.53], "O78": [10.95, 4.28, 6.1], "O79": [9.6, 5.23, -0.3], "O80": [10.29, 5.15, 3.21], "O81": [9.19, 2.9, 4.52], "O82": [7.48, 9.91, 1.35], "O83": [4.47, 4.18, 2.79], "O84": [6.51, 6.32, 10.75], "O85": [10.36, 9.87, 9.31], "O86": [1.48, 6.78, 8.87], "O87": [7.29, 10.44, 10.52], "O88": [0.49, 1.96, 10.84], "O89": [10.61, 8.47, 3.05], "O90": [1.66, 9.57, 5.23], "O91": [8.7, 2.83, 9.94], "O92": [10.01, 1.5, 6.92], "O93": [2.48, 7.03, 11.57], "O94": [4.65, 10.42, 1.75], "O95": [8.7, 7.77, 9.56], "O96": [3.88, 4.6, 8.82], "O97": [0.07, 7.25, 6.17], "O98": [4.83, 4.97, 5.63], "O99": [0.63, 4.86, 10.64], "O100": [8.22, 4.0, 6.88], "O101": [8.39, 7.03, 1.53], "O102": [3.68, 6.97, 4.21], "O103": [1.99, 5.31, 6.94], "O104": [1.78, 2.51, 6.96], "Ti105": [6.19, -0.03, 6.46]}}, "gap_in_hse06_ev": 5.2, "gap_in_r2scan_ev": 4.15, "levels": [{"charges": "+1/0", "above_valence_edge_in_hse06_ev": 3.66, "below_conduction_edge_in_hse06_ev": 1.54, "above_valence_edge_in_r2scan_ev": 3.18}, {"charges": "0/−1", "above_valence_edge_in_hse06_ev": 4.7, "below_conduction_edge_in_hse06_ev": 0.5, "above_valence_edge_in_r2scan_ev": 3.95}], "vertical_levels": [{"from_charge": "+1", "to_charge": "0", "above_valence_edge_in_hse06_ev": 5.19, "below_conduction_edge_in_hse06_ev": 0.01}, {"from_charge": "0", "to_charge": "+1", "above_valence_edge_in_hse06_ev": 2.13, "below_conduction_edge_in_hse06_ev": 3.07}, {"from_charge": "−1", "to_charge": "0", "above_valence_edge_in_hse06_ev": 3.2, "below_conduction_edge_in_hse06_ev": 2.0}], "u_by_charge_in_hse06_ev": {"0": 1.04}, "states_in_hse06": [{"charge": "+1", "unpaired_electrons": 0, "lowest_of_the_charges_tried_at_fermi_levels": "below 3.66 eV", "formation_energy_in_r2scan_ev": -1.38, "correction_included_in_hse06_ev": -0.03, "bonds_of_the_added_Ti": "O at 1.83, O at 1.90, O at 1.95, O at 1.96, O at 2.00, O at 2.68 Å", "unpaired_electrons_tried_in_either_method": [0], "starts": {"HSE06": 2, "r²SCAN": 7}, "largest_force_ev_per_angstrom": 0.022, "relaxed_positions_of_atoms_that_moved_over_0.15_angstrom": {"Al9": [9.54, 1.09, 1.99], "Al11": [7.64, 1.92, 4.34], "Al15": [5.54, 4.57, 4.05], "La22": [3.25, 6.39, 1.91], "La26": [5.93, 3.09, 6.95], "La31": [3.45, 9.4, 3.79], "La32": [8.82, 0.59, 8.65], "La34": [8.69, 9.64, 3.53], "La36": [0.43, 0.63, 5.79], "O43": [7.49, 10.12, 7.47], "O46": [1.45, 4.8, 1.75], "O49": [4.56, 1.09, 6.87], "O50": [6.28, 4.12, 9.22], "O51": [10.21, 2.69, 1.78], "O52": [10.59, 0.04, 2.97], "O57": [7.08, 1.09, 5.81], "O58": [6.6, 1.43, 8.69], "O62": [5.15, 9.77, 5.66], "O71": [8.04, 0.97, 2.93], "O74": [1.89, 8.25, 2.4], "O76": [9.68, 0.39, 0.41], "O77": [6.34, 3.05, 4.12], "O83": [4.42, 4.39, 2.72], "O85": [10.25, 9.93, 9.23], "O92": [10.16, 1.48, 6.87], "O96": [3.72, 4.61, 8.96], "O102": [3.77, 7.07, 4.31], "O104": [2.07, 2.47, 6.74], "Ti105": [6.01, -0.29, 6.72]}}, {"charge": "0", "unpaired_electrons": 1, "carriers": "on or beside the defect", "lowest_of_the_charges_tried_at_fermi_levels": "above 3.66 eV and below 4.70 eV", "formation_energy_in_r2scan_ev": 1.8, "bonds_of_the_added_Ti": "O at 1.94, O at 2.02, O at 2.07, O at 2.10, O at 2.19 Å", "atoms_with_most_spin": [{"atom": "Ti105", "spin": 0.89}], "other_minima": [{"uncorrected_energy_over_this_in_hse06_ev": 0.16, "unpaired_electrons": 1}], "unpaired_electrons_tried_in_either_method": [1], "starts": {"HSE06": 2, "r²SCAN": 10}, "largest_force_ev_per_angstrom": 0.026, "relaxed_positions_of_atoms_that_moved_over_0.15_angstrom": {"Al11": [7.63, 1.91, 4.16], "Al20": [3.02, 1.34, 7.61], "La26": [5.8, 3.2, 7.04], "La32": [8.9, 0.57, 8.75], "La34": [8.44, 9.9, 3.84], "O43": [7.62, 10.17, 7.53], "O49": [4.6, 1.11, 6.84], "O50": [6.31, 4.11, 9.24], "O51": [10.37, 2.7, 1.71], "O52": [10.26, 0.19, 3.04], "O53": [5.62, 7.67, 2.09], "O57": [7.4, 0.39, 5.0], "O62": [4.97, 9.6, 5.63], "O71": [7.82, 1.62, 2.43], "O76": [9.72, 0.34, 0.39], "O104": [2.08, 2.48, 6.74], "Ti105": [6.12, -0.32, 6.63]}}, {"charge": "−1", "unpaired_electrons": 2, "carriers": "on or beside the defect", "lowest_of_the_charges_tried_at_fermi_levels": "above 4.70 eV", "formation_energy_in_r2scan_ev": 5.76, "correction_included_in_hse06_ev": 0.23, "bonds_of_the_added_Ti": "O at 1.94, O at 2.07, O at 2.12, O at 2.13, O at 2.66 Å", "atoms_with_most_spin": [{"atom": "Ti105", "spin": 1.5}], "other_minima": [{"uncorrected_energy_over_this_in_hse06_ev": 0.05, "unpaired_electrons": 2}, {"uncorrected_energy_over_this_in_hse06_ev": 0.17, "unpaired_electrons": 0}], "unpaired_electrons_tried_in_either_method": [0, 2], "starts": {"HSE06": 3, "r²SCAN": 14}, "largest_force_ev_per_angstrom": 0.044, "relaxed_positions_of_atoms_that_moved_over_0.15_angstrom": {"La23": [3.11, 9.35, 7.36], "La26": [5.81, 3.09, 7.03], "La28": [5.18, 0.18, 9.78], "La34": [8.46, 9.83, 3.81], "O43": [7.88, 10.26, 7.61], "O46": [1.67, 4.52, 1.58], "O49": [4.53, 1.13, 7.14], "O50": [6.27, 4.14, 9.22], "O51": [10.38, 2.7, 1.71], "O53": [5.63, 7.68, 2.07], "O57": [7.49, 0.36, 4.91], "O71": [7.82, 1.67, 2.39], "O72": [5.23, 9.8, 8.21], "O76": [9.72, 0.36, 0.36], "O96": [3.71, 4.6, 8.94], "O104": [2.0, 2.49, 6.76], "Ti105": [6.39, -0.63, 6.44]}}]}